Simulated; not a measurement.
{"series": "Core levels after adsorption of C4F6 on the bare nonpolar faces of hexagonal semiconductors", "what_changes": "the compound", "about": "These values are gathered from the members' own records, and the series may have further members that aren't given here. A pair of members is compared in the methods that have both. The methods disagree on it if two put it in opposite orders, each by more than any stated margin, and it's otherwise too close to tell if one is within that margin. Signs are counted likewise. A percentage is null where the mean size is within the margin. Agreement between methods doesn't show that they're right.", "quantities": [{"quantity": "F 1s binding energy from the clean face's vacuum level, in eV", "methods_and_checks": ["Plane-wave PAW DFT in VASP 6.6.1, as the difference of total energies with and without a core hole, corrected on a surface for the hole's periodic images. Each functional takes the same structure, which r²SCAN+rVV10 in our DFT code relaxed, mostly from a learned potential's proposal. Each element's binding energies are tied to one measured line, so the functionals' agreement on their size shows little, and it's their changes between members that test them. The runs have a frozen core, and on our test molecules r²SCAN's 2p shifts of Al, Si, P and S were on average 6 to 7% larger than all-electron PySCF's, by up to 0.6 eV, and some metals' were off by as large a share or more. A small shift whose initial- and final-state parts nearly cancel can be off by a larger one. A member with unlike atoms of an element gives the sort that its note names. Unless the quantity names an element, that atom can be of another element from one member to the next, as the one that binds comes first. Outside metals each face has its own zero, its vacuum level, so a change of binding energy between faces includes that of their potentials, and spectra wouldn't show it as it stands. Members can differ in their site and coverage, and their own records have the known errors."], "members": [{"member": "bare AlN(10-10)", "note": "1s of F in C4F6, bonded to C, and to Al of the surface; its sort is unchecked against measurements", "r²SCAN": 692.94, "HSE06": 692.92, "PBEsol": 692.86}, {"member": "bare GaN(10-10)", "note": "1s of F in C4F6, bonded to C; the mean of 2 at 690.63 and 4 at 691.16 in r²SCAN; its sort is unchecked against measurements", "r²SCAN": 690.99, "HSE06": 690.9, "PBEsol": 691.07}], "agreement": {"margin": 0.1, "all methods": {"on_each_member's_sign": {"agree": 2, "disagree": 0}, "on_each_pair's_order": {"agree": 1, "disagree": 0}}, "HSE06 against r²SCAN": {"on_each_member's_sign": {"agree": 2, "disagree": 0}, "on_each_pair's_order": {"agree": 1, "disagree": 0}, "mean_difference": -0.055, "mean_absolute_difference_as_percent_of_the_mean_size": 0.0, "mean_absolute_difference_in_changes_between_members_as_percent_of_their_mean_size": 3.6}, "PBEsol against r²SCAN": {"on_each_member's_sign": {"agree": 2, "disagree": 0}, "on_each_pair's_order": {"agree": 1, "disagree": 0}, "mean_difference": 0.0, "mean_absolute_difference_as_percent_of_the_mean_size": 0.0, "mean_absolute_difference_in_changes_between_members_as_percent_of_their_mean_size": 8.2}}}, {"quantity": "shift from free C4F6's F bonded to C, in eV", "methods_and_checks": ["Plane-wave PAW DFT in VASP 6.6.1, as the difference of total energies with and without a core hole, corrected on a surface for the hole's periodic images. Each functional takes the same structure, which r²SCAN+rVV10 in our DFT code relaxed, mostly from a learned potential's proposal. Each element's binding energies are tied to one measured line, so the functionals' agreement on their size shows little, and it's their changes between members that test them. The runs have a frozen core, and on our test molecules r²SCAN's 2p shifts of Al, Si, P and S were on average 6 to 7% larger than all-electron PySCF's, by up to 0.6 eV, and some metals' were off by as large a share or more. A small shift whose initial- and final-state parts nearly cancel can be off by a larger one. A member with unlike atoms of an element gives the sort that its note names. Unless the quantity names an element, that atom can be of another element from one member to the next, as the one that binds comes first. Outside metals each face has its own zero, its vacuum level, so a change of binding energy between faces includes that of their potentials, and spectra wouldn't show it as it stands. Members can differ in their site and coverage, and their own records have the known errors."], "members": [{"member": "bare AlN(10-10)", "note": "1s of F in C4F6, bonded to C, and to Al of the surface; counted from free C4F6's F bonded to C (the one at 693.71 eV in r²SCAN, 1.35 Å from its heavy neighbour); its sort is unchecked against measurements", "r²SCAN": -0.77, "HSE06": -0.84, "PBEsol": -0.84}, {"member": "bare GaN(10-10)", "note": "1s of F in C4F6, bonded to C; the mean of 2 at -3.08 and 4 at -3.61 in r²SCAN; counted from free C4F6's F bonded to C (the mean of 2 such atoms, at 693.71 eV in r²SCAN) and free C4F6's F bonded to C (the mean of 4 such atoms, at 694.78 eV in r²SCAN); its sort is unchecked against measurements", "r²SCAN": -3.44, "HSE06": -3.58, "PBEsol": -3.34}], "agreement": {"margin": 0.1, "all methods": {"on_each_member's_sign": {"agree": 2, "disagree": 0}, "on_each_pair's_order": {"agree": 1, "disagree": 0}}, "HSE06 against r²SCAN": {"on_each_member's_sign": {"agree": 2, "disagree": 0}, "on_each_pair's_order": {"agree": 1, "disagree": 0}, "mean_difference": -0.105, "mean_absolute_difference_as_percent_of_the_mean_size": 5.0, "mean_absolute_difference_in_changes_between_members_as_percent_of_their_mean_size": 2.6}, "PBEsol against r²SCAN": {"on_each_member's_sign": {"agree": 2, "disagree": 0}, "on_each_pair's_order": {"agree": 1, "disagree": 0}, "mean_difference": 0.015, "mean_absolute_difference_as_percent_of_the_mean_size": 4.0, "mean_absolute_difference_in_changes_between_members_as_percent_of_their_mean_size": 6.4}}}, {"quantity": "C 1s binding energy from the clean face's vacuum level, in eV", "methods_and_checks": ["Plane-wave PAW DFT in VASP 6.6.1, as the difference of total energies with and without a core hole, corrected on a surface for the hole's periodic images. Each functional takes the same structure, which r²SCAN+rVV10 in our DFT code relaxed, mostly from a learned potential's proposal. Each element's binding energies are tied to one measured line, so the functionals' agreement on their size shows little, and it's their changes between members that test them. The runs have a frozen core, and on our test molecules r²SCAN's 2p shifts of Al, Si, P and S were on average 6 to 7% larger than all-electron PySCF's, by up to 0.6 eV, and some metals' were off by as large a share or more. A small shift whose initial- and final-state parts nearly cancel can be off by a larger one. A member with unlike atoms of an element gives the sort that its note names. Unless the quantity names an element, that atom can be of another element from one member to the next, as the one that binds comes first. Outside metals each face has its own zero, its vacuum level, so a change of binding energy between faces includes that of their potentials, and spectra wouldn't show it as it stands. Members can differ in their site and coverage, and their own records have the known errors."], "members": [{"member": "bare AlN(10-10)", "note": "1s of C in C4F6, bonded to 2 F and C, and to N of the surface; its sort is unchecked against measurements", "r²SCAN": 294.89, "HSE06": 295.1, "PBEsol": 294.79}, {"member": "bare GaN(10-10)", "note": "1s of C in C4F6, bonded to 2 F and C, and to N of the surface; its sort is unchecked against measurements", "r²SCAN": 294.49, "HSE06": 294.65, "PBEsol": 294.45}], "agreement": {"margin": 0.1, "all methods": {"on_each_member's_sign": {"agree": 2, "disagree": 0}, "on_each_pair's_order": {"agree": 1, "disagree": 0}}, "HSE06 against r²SCAN": {"on_each_member's_sign": {"agree": 2, "disagree": 0}, "on_each_pair's_order": {"agree": 1, "disagree": 0}, "mean_difference": 0.185, "mean_absolute_difference_as_percent_of_the_mean_size": 0.1, "mean_absolute_difference_in_changes_between_members_as_percent_of_their_mean_size": 12.5}, "PBEsol against r²SCAN": {"on_each_member's_sign": {"agree": 2, "disagree": 0}, "on_each_pair's_order": {"agree": 1, "disagree": 0}, "mean_difference": -0.07, "mean_absolute_difference_as_percent_of_the_mean_size": 0.0, "mean_absolute_difference_in_changes_between_members_as_percent_of_their_mean_size": 15.0}}}, {"quantity": "shift from free C4F6's C bonded to 2 F and C, in eV", "methods_and_checks": ["Plane-wave PAW DFT in VASP 6.6.1, as the difference of total energies with and without a core hole, corrected on a surface for the hole's periodic images. Each functional takes the same structure, which r²SCAN+rVV10 in our DFT code relaxed, mostly from a learned potential's proposal. Each element's binding energies are tied to one measured line, so the functionals' agreement on their size shows little, and it's their changes between members that test them. The runs have a frozen core, and on our test molecules r²SCAN's 2p shifts of Al, Si, P and S were on average 6 to 7% larger than all-electron PySCF's, by up to 0.6 eV, and some metals' were off by as large a share or more. A small shift whose initial- and final-state parts nearly cancel can be off by a larger one. A member with unlike atoms of an element gives the sort that its note names. Unless the quantity names an element, that atom can be of another element from one member to the next, as the one that binds comes first. Outside metals each face has its own zero, its vacuum level, so a change of binding energy between faces includes that of their potentials, and spectra wouldn't show it as it stands. Members can differ in their site and coverage, and their own records have the known errors."], "members": [{"member": "bare AlN(10-10)", "note": "1s of C in C4F6, bonded to 2 F and C, and to N of the surface; counted from free C4F6's C bonded to 2 F and C; its sort is unchecked against measurements", "r²SCAN": -1.21, "HSE06": -1.17, "PBEsol": -1.17}, {"member": "bare GaN(10-10)", "note": "1s of C in C4F6, bonded to 2 F and C, and to N of the surface; counted from free C4F6's C bonded to 2 F and C; its sort is unchecked against measurements", "r²SCAN": -1.6, "HSE06": -1.61, "PBEsol": -1.52}], "agreement": {"margin": 0.1, "all methods": {"on_each_member's_sign": {"agree": 2, "disagree": 0}, "on_each_pair's_order": {"agree": 1, "disagree": 0}}, "HSE06 against r²SCAN": {"on_each_member's_sign": {"agree": 2, "disagree": 0}, "on_each_pair's_order": {"agree": 1, "disagree": 0}, "mean_difference": 0.015, "mean_absolute_difference_as_percent_of_the_mean_size": 1.8, "mean_absolute_difference_in_changes_between_members_as_percent_of_their_mean_size": 12.8}, "PBEsol against r²SCAN": {"on_each_member's_sign": {"agree": 2, "disagree": 0}, "on_each_pair's_order": {"agree": 1, "disagree": 0}, "mean_difference": 0.06, "mean_absolute_difference_as_percent_of_the_mean_size": 4.3, "mean_absolute_difference_in_changes_between_members_as_percent_of_their_mean_size": 10.3}}}, {"quantity": "shift from free C4F6's C bonded to 2 C and F, in eV", "methods_and_checks": ["Plane-wave PAW DFT in VASP 6.6.1, as the difference of total energies with and without a core hole, corrected on a surface for the hole's periodic images. Each functional takes the same structure, which r²SCAN+rVV10 in our DFT code relaxed, mostly from a learned potential's proposal. Each element's binding energies are tied to one measured line, so the functionals' agreement on their size shows little, and it's their changes between members that test them. The runs have a frozen core, and on our test molecules r²SCAN's 2p shifts of Al, Si, P and S were on average 6 to 7% larger than all-electron PySCF's, by up to 0.6 eV, and some metals' were off by as large a share or more. A small shift whose initial- and final-state parts nearly cancel can be off by a larger one. A member with unlike atoms of an element gives the sort that its note names. Unless the quantity names an element, that atom can be of another element from one member to the next, as the one that binds comes first. Outside metals each face has its own zero, its vacuum level, so a change of binding energy between faces includes that of their potentials, and spectra wouldn't show it as it stands. Members can differ in their site and coverage, and their own records have the known errors."], "members": [{"member": "bare AlN(10-10)", "note": "1s of C in C4F6, bonded to F and 2 C, and to Al of the surface; counted from free C4F6's C bonded to 2 C and F; its sort is unchecked against measurements", "r²SCAN": -2.78, "HSE06": -2.82, "PBEsol": -2.65}, {"member": "bare GaN(10-10)", "note": "1s of C in C4F6, bonded to F and 2 C, and to Ga of the surface; counted from free C4F6's C bonded to 2 C and F; its sort is unchecked against measurements", "r²SCAN": -3.24, "HSE06": -3.36, "PBEsol": -3.0}], "agreement": {"margin": 0.1, "all methods": {"on_each_member's_sign": {"agree": 2, "disagree": 0}, "on_each_pair's_order": {"agree": 1, "disagree": 0}}, "HSE06 against r²SCAN": {"on_each_member's_sign": {"agree": 2, "disagree": 0}, "on_each_pair's_order": {"agree": 1, "disagree": 0}, "mean_difference": -0.08, "mean_absolute_difference_as_percent_of_the_mean_size": 2.7, "mean_absolute_difference_in_changes_between_members_as_percent_of_their_mean_size": 17.4}, "PBEsol against r²SCAN": {"on_each_member's_sign": {"agree": 2, "disagree": 0}, "on_each_pair's_order": {"agree": 1, "disagree": 0}, "mean_difference": 0.185, "mean_absolute_difference_as_percent_of_the_mean_size": 6.1, "mean_absolute_difference_in_changes_between_members_as_percent_of_their_mean_size": 23.9}}}, {"quantity": "shift from the substrate's own line, of a surface atom that the species has changed, in eV", "methods_and_checks": ["Plane-wave PAW DFT in VASP 6.6.1, as the difference of total energies with and without a core hole, corrected on a surface for the hole's periodic images. Each functional takes the same structure, which r²SCAN+rVV10 in our DFT code relaxed, mostly from a learned potential's proposal. Each element's binding energies are tied to one measured line, so the functionals' agreement on their size shows little, and it's their changes between members that test them. The runs have a frozen core, and on our test molecules r²SCAN's 2p shifts of Al, Si, P and S were on average 6 to 7% larger than all-electron PySCF's, by up to 0.6 eV, and some metals' were off by as large a share or more. A small shift whose initial- and final-state parts nearly cancel can be off by a larger one. A member with unlike atoms of an element gives the sort that its note names. Unless the quantity names an element, that atom can be of another element from one member to the next, as the one that binds comes first. Outside metals each face has its own zero, its vacuum level, so a change of binding energy between faces includes that of their potentials, and spectra wouldn't show it as it stands. Members can differ in their site and coverage, and their own records have the known errors."], "members": [{"member": "bare AlN(10-10)", "note": "2p3/2 of surface Al bonded to 3 N, and to F of the species; its sort is unchecked against measurements", "r²SCAN": 0.76, "HSE06": 0.81, "PBEsol": 0.72}, {"member": "bare GaN(10-10)", "note": "2p3/2 of surface Ga bonded to 3 N, and to C of the species; its sort is unchecked against measurements", "r²SCAN": 0.28, "HSE06": 0.34, "PBEsol": 0.25}], "agreement": {"margin": 0.1, "all methods": {"on_each_member's_sign": {"agree": 2, "disagree": 0}, "on_each_pair's_order": {"agree": 1, "disagree": 0}}, "HSE06 against r²SCAN": {"on_each_member's_sign": {"agree": 2, "disagree": 0}, "on_each_pair's_order": {"agree": 1, "disagree": 0}, "mean_difference": 0.055, "mean_absolute_difference_as_percent_of_the_mean_size": 10.6, "mean_absolute_difference_in_changes_between_members_as_percent_of_their_mean_size": 2.1}, "PBEsol against r²SCAN": {"on_each_member's_sign": {"agree": 2, "disagree": 0}, "on_each_pair's_order": {"agree": 1, "disagree": 0}, "mean_difference": -0.035, "mean_absolute_difference_as_percent_of_the_mean_size": 6.7, "mean_absolute_difference_in_changes_between_members_as_percent_of_their_mean_size": 2.1}}}]}